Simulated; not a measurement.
{"series": "Competing phases: rutile TiO₂ with 1 M for Ti and 1 Sb for Ti in 16 formula units, in the lowest arrangement found, stress-free", "what_changes": "M", "about": "These values are gathered from the members' own records, and the series may have further members that aren't given here. A pair of members is compared in the methods that have both. The methods disagree on it if two put it in opposite orders, each by more than any stated margin, and it's otherwise too close to tell if one is within that margin. Signs are counted likewise. A percentage is null where the mean size is within the margin. Agreement between methods doesn't show that they're right.", "quantities": [{"quantity": "the anatase phase's energy over the rutile one's, in meV per formula unit", "methods_and_checks": ["DFT in VASP at 0 K, in small ordered cells, from structures that the learned potential PET-MAD proposed. Each functional has its own relaxations, but for HSE06, which is on the r²SCAN+rVV10 structures. Of the checks against measurements that bear on such cells, r²SCAN+rVV10 passed none and missed 1, as the members' records say. A doped cell is one arrangement in one shape of cell, either of which can decide the sign of a change. Every method here puts undoped anatase, brookite and α-PbO₂-type TiO₂ below rutile, though all three are measured to lie above it."], "members": [{"member": "Al", "r²SCAN+rVV10": 35.7, "PBEsol": -24.8, "LDA": 5.8, "HSE06": -50.9}, {"member": "Ga", "r²SCAN+rVV10": 38.5, "PBEsol": -23.5, "LDA": 7.7, "HSE06": -51.9}, {"member": "In", "r²SCAN+rVV10": 36.2, "PBEsol": -26.3, "LDA": 4.4, "HSE06": -55.7}, {"member": "La", "note": "As the cell repeats, its added Sb and La atoms form endless rows of sites under 4.7 Å apart. The rutile cell is partly rebuilt, since its framework has 2 bonds that the ideal phase lacks. ", "r²SCAN+rVV10": 23.4, "PBEsol": -39.8, "LDA": -7.2, "HSE06": -72.5}, {"member": "Sc", "r²SCAN+rVV10": 20.3, "PBEsol": -41.0, "LDA": -12.2, "HSE06": -69.6}, {"member": "Y", "r²SCAN+rVV10": 25.1, "PBEsol": -39.0, "LDA": -8.2, "HSE06": -67.0}], "agreement": {"margin": 1.5, "all methods": {"on_each_member's_sign": {"agree": 0, "disagree": 6}, "on_each_pair's_order": {"agree": 11, "disagree": 1, "too_close_to_tell": 3}}, "PBEsol against r²SCAN+rVV10": {"on_each_member's_sign": {"agree": 0, "disagree": 6}, "on_each_pair's_order": {"agree": 11, "disagree": 0, "too_close_to_tell": 4}, "mean_difference": -62.3, "mean_absolute_difference_as_percent_of_the_mean_size": 208.5, "mean_absolute_difference_in_changes_between_members_as_percent_of_their_mean_size": 17.3}, "LDA against r²SCAN+rVV10": {"on_each_member's_sign": {"agree": 3, "disagree": 3}, "on_each_pair's_order": {"agree": 13, "disagree": 0, "too_close_to_tell": 2}, "mean_difference": -31.5, "mean_absolute_difference_as_percent_of_the_mean_size": 105.4, "mean_absolute_difference_in_changes_between_members_as_percent_of_their_mean_size": 16.9}, "HSE06 against r²SCAN+rVV10": {"on_each_member's_sign": {"agree": 0, "disagree": 6}, "on_each_pair's_order": {"agree": 12, "disagree": 1, "too_close_to_tell": 2}, "mean_difference": -91.1, "mean_absolute_difference_as_percent_of_the_mean_size": 305.1, "mean_absolute_difference_in_changes_between_members_as_percent_of_their_mean_size": 39.0}}}, {"quantity": "the α-PbO₂-type phase's energy over the rutile one's, in meV per formula unit", "methods_and_checks": ["DFT in VASP at 0 K, in small ordered cells, from structures that the learned potential PET-MAD proposed. Each functional has its own relaxations, but for HSE06, which is on the r²SCAN+rVV10 structures. Of the checks against measurements that bear on such cells, r²SCAN+rVV10 passed none and missed 1, as the members' records say. A doped cell is one arrangement in one shape of cell, either of which can decide the sign of a change. Every method here puts undoped anatase, brookite and α-PbO₂-type TiO₂ below rutile, though all three are measured to lie above it."], "members": [{"member": "Al", "r²SCAN+rVV10": -8.5, "PBEsol": -6.3, "LDA": -12.2, "HSE06": 11.3}, {"member": "Ga", "r²SCAN+rVV10": -13.5, "PBEsol": -11.1, "LDA": -17.3, "HSE06": 4.5}, {"member": "In", "r²SCAN+rVV10": -28.2, "PBEsol": -23.9, "LDA": -31.0, "HSE06": -10.0}, {"member": "La", "note": "As the cell repeats, its added Sb and La atoms form endless rows of sites under 4.7 Å apart. The rutile cell is partly rebuilt, since its framework has 2 bonds that the ideal phase lacks. The α-PbO₂-type cell is partly rebuilt, since its framework has 2 bonds that the ideal phase lacks.", "r²SCAN+rVV10": -62.3, "PBEsol": -53.6, "LDA": -62.9, "HSE06": -43.8}, {"member": "Sc", "r²SCAN+rVV10": -25.8, "PBEsol": -22.7, "LDA": -29.9, "HSE06": -8.7}, {"member": "Y", "r²SCAN+rVV10": -47.6, "PBEsol": -42.0, "LDA": -50.0, "HSE06": -28.8}], "agreement": {"margin": 1.5, "all methods": {"on_each_member's_sign": {"agree": 4, "disagree": 2}, "on_each_pair's_order": {"agree": 14, "disagree": 0, "too_close_to_tell": 1}}, "PBEsol against r²SCAN+rVV10": {"on_each_member's_sign": {"agree": 6, "disagree": 0}, "on_each_pair's_order": {"agree": 14, "disagree": 0, "too_close_to_tell": 1}, "mean_difference": 4.38, "mean_absolute_difference_as_percent_of_the_mean_size": 14.1, "mean_absolute_difference_in_changes_between_members_as_percent_of_their_mean_size": 11.6}, "LDA against r²SCAN+rVV10": {"on_each_member's_sign": {"agree": 6, "disagree": 0}, "on_each_pair's_order": {"agree": 14, "disagree": 0, "too_close_to_tell": 1}, "mean_difference": -2.9, "mean_absolute_difference_as_percent_of_the_mean_size": 9.4, "mean_absolute_difference_in_changes_between_members_as_percent_of_their_mean_size": 6.0}, "HSE06 against r²SCAN+rVV10": {"on_each_member's_sign": {"agree": 4, "disagree": 2}, "on_each_pair's_order": {"agree": 14, "disagree": 0, "too_close_to_tell": 1}, "mean_difference": 18.4, "mean_absolute_difference_as_percent_of_the_mean_size": 59.4, "mean_absolute_difference_in_changes_between_members_as_percent_of_their_mean_size": 4.3}}}]}